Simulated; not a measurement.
{"material": "amorphous Si₀.₆La₀.₄O₁.₈ on monolayer WSe₂", "family": "amorphous insulators on monolayer channels", "design": {"channel": "WSe2", "host": "Si", "guest": "La", "share": 0.4, "nitrogen": 0}, "what": "one periodic stack of amorphous Si₀.₆La₀.₄O₁.₈ and monolayer WSe₂, with two interfaces", "formula": "La18W12H8O85Se24Si27", "method": "A stack is periodic, with one perfect trigonal prismatic sheet of 12 formula units between the two faces of a film of the insulator. The film was melted and quenched alone by the learned potential PET-MAD, with every mass set to 25 u, and four hydrogens on each face, which extra anions balance (two H₂O in an oxide). Restraints kept it within 21 Å, the anions apart, and each hydrogen on an anion near its face. That potential, with D3's dispersion, laid the sheet on the film and set the stack's height. Then r²SCAN+rVV10 relaxed its atoms for up to about eight steps at Γ, and r²SCAN at one other k-point lined up the sheet and the film's middle by the potentials at their atoms. The insulator's edges are medians over 6 cells of the glass alone, which PET-MAD quenched and r²SCAN relaxed. They are from PBE0 with 1/ε∞ of exact exchange, in one snapshot of PET-MAD's zero-point and 300 K vibrations. The sheet is cut from the 2H crystal, as r²SCAN+rVV10 relaxes that. Its edges are the free sheet's in HSE06, each moved as spin–orbit coupling moves r²SCAN's. The code is our DFT code, but for the crystal, the spin–orbit shifts and the glass's ε∞, which are VASP's.", "check_against_measurements": {"summary": "This method failed its check, against 20 barriers for holes by photoemission on MoS₂ and WS₂ of one or more layers. A change of insulator was 1.31 eV off (root mean square), where 0.5 was allowed and predicting no change gives 1.28. The values were 1.0 eV off, and the worst, one each of TiO₂ and ZnO, 2.5 eV. Three changes of channel on silica were 0.95 eV off, against 0.57. Six conduction edges by internal photoemission were from 0.4 eV too low to 1.4 eV too high. These figures are from before hydrogen was tethered to the anions in the melt. The channel's gap, which the barrier for electrons subtracts, is unchecked, as are the density, the permittivity and the bonds.", "properties": {}}, "caveats": ["The barriers rest on the dipoles of the film's faces, which the potential and the assumed amount of hydrogen set, and the standard errors leave that out. The potential feels no long-range field, and nothing keeps a film unpolarised. So a stack's barriers are for the film's middle, between faces whose own can differ by 2 eV. An insulator that is grown on a sheet may meet it quite differently, and its screening of the sheet's gap isn't included.", "A stack has a gap if r²SCAN gives it over 0.3 eV at its one k-point. The others are averaged in, and the mean is unsound if they are the majority.", "By our own rule, a cell is partly crystallised if its cations' strongest Bragg peak is over half a perfect crystal's. Glassy ones have 0.15 to 0.4 of it, and some lie between.", "The hybrid's gaps of these glasses can miss those of real films by about 2 eV either way. Silica's is 9.9 eV against a measured 8.9 (Afanas'ev and Stesmans, 2000).", "The quick quench leaves defects in some films, such as molecules of water, or silicon with under four anions."], "against_photoemission": "This very pair wasn't compared. In the check's SiO₂ on multilayer WSe₂, the insulator's conduction edge over the channel's valence edge is 0.41 eV below one group's measured value. This design may miss by another amount.", "this_stack": {"electron_barrier_ev": 2.296, "hole_barrier_ev": 3.295, "r2scan_gap_at_one_k_point_ev": 2.281}, "mean_of_all_stacks": {"electron_barrier_ev": 2.546, "hole_barrier_ev": 3.045, "percent_with_a_gap": 100.0}, "partly_crystallised": false, "strongest_bragg_peak_of_the_cations": 0.213, "closest_pair_across_without_hydrogen": {"atoms": "Se–O", "angstrom": 3.05}, "hydrogens_on_no_anion": 0, "oxygens_with_two_or_more_hydrogens": 2, "silicons_with_under_four_anions": 0, "quench_ps": 15.0, "structure_from_learned_potential": {"lattice_angstrom": [[11.424, 0.0, 0.0], [-5.712, 9.894, 0.0], [0.0, 0.0, 27.662]], "sites_fractional": [["W", 0.1522, 0.6663, 0.0589], ["Se", 0.8176, 0.3336, 0.0002], ["Se", 0.8182, 0.3324, 0.1199], ["W", 0.3197, 0.9995, 0.0589], ["Se", 0.9847, 0.6654, 0.9994], ["Se", 0.9861, 0.6664, 0.1195], ["W", 0.1541, 0.1661, 0.0592], ["Se", 0.8185, 0.8324, 0.9994], ["Se", 0.8172, 0.8312, 0.1193], ["W", 0.3192, 0.4993, 0.0589], ["Se", 0.9854, 0.1649, 0.0004], ["Se", 0.9852, 0.1656, 0.1187], ["W", 0.485, 0.8322, 0.0592], ["Se", 0.151, 0.4983, 0.9991], ["Se", 0.1514, 0.4987, 0.1184], ["W", 0.4852, 0.3328, 0.0591], ["Se", 0.1522, 0.9988, 0.9991], ["Se", 0.1537, 0.9993, 0.1188], ["W", 0.6507, 0.6651, 0.0592], ["Se", 0.319, 0.3324, 0.9988], ["Se", 0.3189, 0.3329, 0.1194], ["W", 0.8167, 0.9978, 0.0595], ["Se", 0.4853, 0.6662, 0.9988], ["Se", 0.4844, 0.6656, 0.1194], ["W", 0.6517, 0.1662, 0.0597], ["Se", 0.3192, 0.8325, 0.9988], ["Se", 0.3187, 0.8327, 0.1192], ["W", 0.8181, 0.4995, 0.0599], ["Se", 0.4862, 0.1664, 0.999], ["Se", 0.4852, 0.1663, 0.1195], ["W", 0.9855, 0.8324, 0.0594], ["Se", 0.6524, 0.4993, 0.9992], ["Se", 0.6509, 0.4991, 0.1197], ["W", 0.984, 0.3329, 0.0595], ["Se", 0.6522, 0.9999, 0.9994], ["Se", 0.6512, 0.9988, 0.1196], ["Si", 0.1027, 0.8543, 0.5469], ["O", 0.3463, 0.606, 0.4433], ["O", 0.9895, 0.9744, 0.21], ["Si", 0.5148, 0.1002, 0.3945], ["O", 0.9061, 0.9981, 0.5717], ["O", 0.0392, 0.1487, 0.4238], ["O", 0.6663, 0.0475, 0.5203], ["O", 0.0722, 0.9857, 0.7786], ["La", 0.2607, 0.9667, 0.7672], ["La", 0.7089, 0.8724, 0.629], ["O", 0.7521, 0.6619, 0.4471], ["O", 0.9226, 0.653, 0.7744], ["La", 0.4662, 0.6807, 0.5179], ["Si", 0.8513, 0.878, 0.5327], ["O", 0.0334, 0.5372, 0.4827], ["O", 0.8747, 0.0769, 0.6632], ["O", 0.8759, 0.9413, 0.4775], ["Si", 0.8791, 0.1878, 0.6999], ["Si", 0.2887, 0.1502, 0.381], ["O", 0.124, 0.7439, 0.5768], ["Si", 0.9005, 0.0815, 0.4528], ["La", 0.2275, 0.3607, 0.456], ["Si", 0.8353, 0.2152, 0.2493], ["O", 0.2739, 0.259, 0.3479], ["O", 0.1794, 0.993, 0.5784], ["O", 0.4097, 0.1238, 0.3619], ["O", 0.8492, 0.5893, 0.689], ["O", 0.7753, 0.0542, 0.4176], ["O", 0.8329, 0.2879, 0.5649], ["O", 0.4308, 0.5001, 0.6859], ["O", 0.2251, 0.5823, 0.2314], ["O", 0.6056, 0.4069, 0.8117], ["Si", 0.453, 0.6575, 0.3994], ["O", 0.2684, 0.2738, 0.5304], ["Si", 0.489, 0.8196, 0.7288], ["O", 0.4418, 0.8517, 0.565], ["O", 0.8686, 0.4685, 0.4086], ["O", 0.3942, 0.6547, 0.3469], ["O", 0.4988, 0.5116, 0.4864], ["O", 0.1662, 0.8704, 0.3011], ["O", 0.5091, 0.1218, 0.5643], ["O", 0.0308, 0.3211, 0.6966], ["Si", 0.8147, 0.6312, 0.6352], ["Si", 0.097, 0.4494, 0.2597], ["O", 0.8868, 0.3489, 0.8211], ["O", 0.419, 0.4893, 0.5903], ["O", 0.0146, 0.0009, 0.3015], ["Si", 0.7247, 0.3512, 0.4306], ["O", 0.1505, 0.9985, 0.3788], ["O", 0.5413, 0.9844, 0.3707], ["Si", 0.7549, 0.0007, 0.7857], ["La", 0.7746, 0.8738, 0.2653], ["O", 0.1795, 0.3981, 0.2925], ["La", 0.978, 0.7704, 0.4334], ["O", 0.9387, 0.7762, 0.3522], ["O", 0.47, 0.3195, 0.6399], ["Si", 0.3902, 0.5336, 0.7376], ["O", 0.8806, 0.1221, 0.7528], ["O", 0.7481, 0.5992, 0.8752], ["La", 0.6737, 0.2661, 0.6243], ["O", 0.3925, 0.4257, 0.7756], ["O", 0.6163, 0.4542, 0.3039], ["O", 0.4972, 0.8012, 0.6709], ["Si", 0.2635, 0.3771, 0.5692], ["O", 0.0733, 0.4079, 0.4057], ["O", 0.616, 0.4006, 0.4375], ["O", 0.8672, 0.232, 0.3079], ["O", 0.5093, 0.297, 0.7301], ["O", 0.1142, 0.7989, 0.7024], ["O", 0.0297, 0.5224, 0.2914], ["O", 0.1648, 0.5719, 0.6489], ["O", 0.5182, 0.5536, 0.3952], ["O", 0.746, 0.0867, 0.8308], ["La", 0.1325, 0.2047, 0.7778], ["O", 0.1548, 0.8486, 0.8379], ["O", 0.1649, 0.2992, 0.6126], ["O", 0.5612, 0.6703, 0.2504], ["O", 0.34, 0.192, 0.8031], ["O", 0.7339, 0.273, 0.2424], ["O", 0.4726, 0.0765, 0.4494], ["O", 0.8808, 0.7925, 0.6335], ["Si", 0.0323, 0.5153, 0.4249], ["O", 0.0223, 0.5355, 0.7269], ["Si", 0.6034, 0.5368, 0.4434], ["O", 0.6924, 0.7833, 0.5463], ["O", 0.7968, 0.0646, 0.2325], ["Si", 0.654, 0.9401, 0.384], ["La", 0.7804, 0.3976, 0.7682], ["Si", 0.8846, 0.2247, 0.85], ["O", 0.8299, 0.5245, 0.6007], ["La", 0.4405, 0.4762, 0.3068], ["La", 0.0346, 0.5134, 0.5644], ["Si", 0.7888, 0.2039, 0.5149], ["O", 0.7847, 0.8847, 0.8006], ["O", 0.1688, 0.8925, 0.4931], ["La", 0.3508, 0.121, 0.5062], ["O", 0.8632, 0.2404, 0.9073], ["La", 0.3024, 0.83, 0.6448], ["O", 0.574, 0.8048, 0.4185], ["Si", 0.401, 0.2087, 0.6857], ["O", 0.6499, 0.5843, 0.6362], ["O", 0.6636, 0.2418, 0.3864], ["O", 0.9157, 0.195, 0.4923], ["Si", 0.5572, 0.0096, 0.5647], ["O", 0.9407, 0.8006, 0.5333], ["Si", 0.9887, 0.662, 0.7216], ["Si", 0.1169, 0.4868, 0.6981], ["O", 0.4839, 0.6868, 0.7546], ["La", 0.0348, 0.2069, 0.3411], ["La", 0.2156, 0.712, 0.3251], ["La", 0.7747, 0.4015, 0.31], ["La", 0.9238, 0.8128, 0.8261], ["O", 0.1079, 0.6633, 0.3982], ["La", 0.076, 0.0748, 0.6305], ["O", 0.6417, 0.043, 0.6149], ["O", 0.0167, 0.2098, 0.8416], ["Si", 0.4645, 0.331, 0.7841], ["O", 0.9869, 0.3294, 0.225], ["O", 0.6237, 0.9491, 0.7505], ["O", 0.2326, 0.4805, 0.5375], ["O", 0.2357, 0.5017, 0.7352], ["O", 0.7752, 0.2454, 0.6978], ["Si", 0.0665, 0.9089, 0.3294], ["Si", 0.4925, 0.4738, 0.6379], ["O", 0.7458, 0.2886, 0.4792], ["O", 0.4157, 0.08, 0.6732], ["O", 0.3579, 0.8347, 0.736], ["O", 0.7176, 0.914, 0.3373], ["O", 0.2496, 0.1693, 0.6996], ["O", 0.3098, 0.2074, 0.4356], ["H", 0.4972, 0.6739, 0.2285], ["H", 0.0381, 0.007, 0.2411], ["H", 0.9849, 0.05, 0.1962], ["H", 0.206, 0.6089, 0.2006], ["H", 0.1725, 0.7837, 0.8535], ["H", 0.6816, 0.522, 0.8552], ["H", 0.7249, 0.5717, 0.9086], ["H", 0.9132, 0.2135, 0.9281]]}, "structure_after_r2scan": {"lattice_angstrom": [[11.424, 0.0, 0.0], [-5.712, 9.894, 0.0], [0.0, 0.0, 27.662]], "sites_fractional": [["W", 0.1408, 0.647, 0.0564], ["Se", 0.8066, 0.3154, 0.9965], ["Se", 0.8074, 0.3138, 0.1178], ["W", 0.308, 0.9804, 0.0563], ["Se", 0.9734, 0.6471, 0.9966], ["Se", 0.9748, 0.6476, 0.1174], ["W", 0.142, 0.1468, 0.0567], ["Se", 0.8073, 0.8136, 0.9964], ["Se", 0.8061, 0.8129, 0.117], ["W", 0.3069, 0.4799, 0.0564], ["Se", 0.9746, 0.1467, 0.9973], ["Se", 0.9741, 0.1481, 0.1163], ["W", 0.4739, 0.8135, 0.0566], ["Se", 0.1401, 0.4801, 0.9959], ["Se", 0.1399, 0.4797, 0.1164], ["W", 0.4738, 0.3134, 0.0567], ["Se", 0.1408, 0.98, 0.9961], ["Se", 0.1429, 0.9806, 0.1169], ["W", 0.64, 0.6468, 0.0567], ["Se", 0.3077, 0.3135, 0.9962], ["Se", 0.3074, 0.3138, 0.1172], ["W", 0.8059, 0.9795, 0.0569], ["Se", 0.4738, 0.6468, 0.9962], ["Se", 0.4729, 0.6464, 0.117], ["W", 0.6413, 0.1477, 0.0569], ["Se", 0.3075, 0.8134, 0.996], ["Se", 0.3074, 0.8137, 0.1169], ["W", 0.8074, 0.4804, 0.0573], ["Se", 0.475, 0.1475, 0.9962], ["Se", 0.4741, 0.1469, 0.1171], ["W", 0.9745, 0.8144, 0.057], ["Se", 0.6411, 0.4803, 0.9967], ["Se", 0.64, 0.4801, 0.1173], ["W", 0.9728, 0.3147, 0.0565], ["Se", 0.6399, 0.9803, 0.9965], ["Se", 0.64, 0.9802, 0.1173], ["Si", 0.1018, 0.8633, 0.5493], ["O", 0.3543, 0.6273, 0.4329], ["O", 0.985, 0.9724, 0.2071], ["Si", 0.5172, 0.1055, 0.3983], ["O", 0.9101, 0.0035, 0.5729], ["O", 0.0465, 0.1673, 0.4265], ["O", 0.669, 0.0552, 0.5256], ["O", 0.086, 0.9832, 0.7838], ["La", 0.2721, 0.9574, 0.7724], ["La", 0.7197, 0.8873, 0.6318], ["O", 0.7562, 0.674, 0.4486], ["O", 0.924, 0.6504, 0.7805], ["La", 0.4835, 0.7316, 0.5069], ["Si", 0.8518, 0.884, 0.5335], ["O", 0.0344, 0.5311, 0.4867], ["O", 0.8899, 0.1051, 0.6559], ["O", 0.8829, 0.9545, 0.479], ["Si", 0.8949, 0.2029, 0.6981], ["Si", 0.2966, 0.1633, 0.3838], ["O", 0.1244, 0.7536, 0.5793], ["Si", 0.9093, 0.0981, 0.4565], ["La", 0.2442, 0.3874, 0.4538], ["Si", 0.8447, 0.216, 0.2509], ["O", 0.2852, 0.2747, 0.3509], ["O", 0.1759, 0.0061, 0.5789], ["O", 0.4145, 0.132, 0.3652], ["O", 0.8569, 0.5933, 0.6934], ["O", 0.7804, 0.0708, 0.423], ["O", 0.8335, 0.2947, 0.5697], ["O", 0.4119, 0.4828, 0.687], ["O", 0.2279, 0.5816, 0.2285], ["O", 0.6082, 0.4012, 0.8085], ["Si", 0.4717, 0.6713, 0.3933], ["O", 0.2612, 0.2903, 0.535], ["Si", 0.5007, 0.8136, 0.7225], ["O", 0.4336, 0.8687, 0.5635], ["O", 0.8692, 0.4731, 0.4124], ["O", 0.4223, 0.6737, 0.3396], ["O", 0.4983, 0.5338, 0.4841], ["O", 0.1745, 0.8667, 0.3085], ["O", 0.5161, 0.1423, 0.5662], ["O", 0.0476, 0.3344, 0.6972], ["Si", 0.8088, 0.6213, 0.6399], ["Si", 0.1024, 0.4544, 0.2594], ["O", 0.8837, 0.3264, 0.8265], ["O", 0.4224, 0.4983, 0.5934], ["O", 0.039, 0.0143, 0.2981], ["Si", 0.7253, 0.3586, 0.435], ["O", 0.1555, 0.0149, 0.3801], ["O", 0.5503, 0.9947, 0.3733], ["Si", 0.7671, 0.9914, 0.7746], ["La", 0.7898, 0.875, 0.2715], ["O", 0.1866, 0.4086, 0.2939], ["La", 0.9805, 0.7889, 0.435], ["O", 0.9396, 0.7977, 0.3525], ["O", 0.4359, 0.2975, 0.6367], ["Si", 0.392, 0.5322, 0.7391], ["O", 0.8984, 0.1228, 0.7477], ["O", 0.7404, 0.5984, 0.8721], ["La", 0.6765, 0.2812, 0.628], ["O", 0.3936, 0.4254, 0.7781], ["O", 0.6247, 0.4587, 0.3031], ["O", 0.4855, 0.7831, 0.6651], ["Si", 0.2765, 0.4206, 0.5647], ["O", 0.0826, 0.4264, 0.4044], ["O", 0.6185, 0.4108, 0.4422], ["O", 0.8775, 0.2398, 0.3093], ["O", 0.4961, 0.2964, 0.7258], ["O", 0.1222, 0.7972, 0.7107], ["O", 0.0337, 0.5279, 0.2901], ["O", 0.1694, 0.5896, 0.655], ["O", 0.5295, 0.5623, 0.3928], ["O", 0.7298, 0.0655, 0.8171], ["La", 0.135, 0.1956, 0.7804], ["O", 0.1605, 0.8423, 0.8442], ["O", 0.1458, 0.3646, 0.5992], ["O", 0.5817, 0.68, 0.2492], ["O", 0.346, 0.1888, 0.8018], ["O", 0.7396, 0.2691, 0.2432], ["O", 0.4699, 0.0755, 0.4527], ["O", 0.853, 0.777, 0.6345], ["Si", 0.032, 0.5222, 0.4285], ["O", 0.0247, 0.5349, 0.7335], ["Si", 0.6077, 0.549, 0.4443], ["O", 0.6919, 0.7965, 0.5462], ["O", 0.8118, 0.0661, 0.2353], ["Si", 0.6706, 0.9605, 0.3856], ["La", 0.7913, 0.3938, 0.7734], ["Si", 0.8611, 0.1851, 0.8482], ["O", 0.8365, 0.5227, 0.6052], ["La", 0.4484, 0.4801, 0.3037], ["La", 0.043, 0.5172, 0.5691], ["Si", 0.7911, 0.2127, 0.5194], ["O", 0.797, 0.8785, 0.7933], ["O", 0.1697, 0.9022, 0.4954], ["La", 0.3499, 0.1295, 0.5093], ["O", 0.8098, 0.1656, 0.9044], ["La", 0.3029, 0.8366, 0.6459], ["O", 0.5923, 0.8159, 0.4157], ["Si", 0.3744, 0.199, 0.6861], ["O", 0.6404, 0.5446, 0.644], ["O", 0.6646, 0.2484, 0.3911], ["O", 0.9199, 0.2057, 0.4975], ["Si", 0.5549, 0.0227, 0.5683], ["O", 0.9394, 0.8053, 0.5344], ["Si", 0.9914, 0.662, 0.7276], ["Si", 0.1259, 0.499, 0.7029], ["O", 0.4995, 0.6865, 0.7516], ["La", 0.0428, 0.2106, 0.3422], ["La", 0.2175, 0.7029, 0.3325], ["La", 0.7769, 0.3975, 0.3111], ["La", 0.9326, 0.8179, 0.8311], ["O", 0.1038, 0.6737, 0.4038], ["La", 0.098, 0.1429, 0.6165], ["O", 0.6272, 0.0472, 0.6206], ["O", 0.9911, 0.1653, 0.8433], ["Si", 0.4658, 0.3294, 0.7817], ["O", 0.9939, 0.3304, 0.2256], ["O", 0.6569, 0.9379, 0.7304], ["O", 0.2742, 0.5315, 0.5287], ["O", 0.2437, 0.517, 0.7409], ["O", 0.788, 0.2568, 0.7005], ["Si", 0.0789, 0.9198, 0.3307], ["Si", 0.4805, 0.4602, 0.6401], ["O", 0.7438, 0.2936, 0.4836], ["O", 0.3796, 0.0628, 0.6804], ["O", 0.3872, 0.8483, 0.7385], ["O", 0.7497, 0.9498, 0.3403], ["O", 0.228, 0.179, 0.698], ["O", 0.317, 0.2205, 0.4384], ["H", 0.519, 0.6951, 0.2305], ["H", 0.0447, 0.0067, 0.2357], ["H", 0.9621, 0.0424, 0.2007], ["H", 0.2021, 0.6244, 0.2041], ["H", 0.1728, 0.7752, 0.8608], ["H", 0.6789, 0.523, 0.8503], ["H", 0.7124, 0.5659, 0.9046], ["H", 0.8713, 0.1563, 0.9257]]}, "definitions": "The barrier for holes is the channel's valence edge less the insulator's, and that for electrons is the insulator's conduction edge less the channel's. By our own rule, the glass's valence edge passes over one filled level for every 20 anions, which in oxides usually puts it 0.2 to 0.7 eV under the highest, and with nitrogen can put it further. Its conduction edge passes over up to as many empty levels that are spread over fewer than ten atoms.", "run_times": ["r²SCAN and HSE06 on the channel in our DFT code, 2 runs (3 to 12 atoms): 24 to 45 s each on 16 vCPUs (AMD EPYC, Intel Xeon).", "melt, quench and vibrations of the glass with PET-MAD, 6 runs (112 atoms): 1,949 to 2,708 s each on 4 vCPUs (AMD EPYC).", "r²SCAN relaxation of the glass in our DFT code, 6 runs (112 atoms): 209 to 543 s each on 16 vCPUs (AMD EPYC).", "levels of the glass in our DFT code, once with HSE06 and twice with dielectric-dependent PBE0, 6 runs (112 atoms): 307 to 638 s each on 16 vCPUs (AMD EPYC).", "melt and quench of the film with PET-MAD, 16 runs (138 atoms): 1,611 to 3,012 s each on 4 vCPUs (AMD EPYC).", "relaxation of the sheet on the film with PET-MAD and D3, 16 runs (174 atoms): 402 to 832 s each on 4 vCPUs (AMD EPYC).", "r²SCAN+rVV10 relaxation of the stack in our DFT code, 16 runs (174 atoms): 75 to 143 s each on 16 vCPUs (AMD EPYC, Intel Xeon)."]}